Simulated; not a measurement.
{"property": "capture of carriers at a defect's level", "host": "wurtzite AlN", "formula": "AlN", "space_group": "P6_3mc", "defect": "Si on a site of Al next to a vacancy of Al", "symbol": "Si_Al–v_Al", "level": "(+2/+1)", "series": ["Capture at the levels of Si_Al–v_Al in wurtzite AlN", "Capture at the (+2/+1) level of Si_Al in wurtzite AlN, alone and with a neighbouring defect", "Capture at the (+2/+1) level of v_Al in wurtzite AlN, alone and with a neighbouring defect"], "method": "Every value is calculated by DFT, and not measured, in our plane-wave PAW DFT code. Each is under its method's name: the screened hybrid HSE06; DD-r²SCAN, which is r²SCAN with a share of 1/ε∞ = 0.236 of unscreened exact exchange; the middle-range hybrid HISS; or plain r²SCAN, whose gap is too narrow. The cell has 160 sites, on r²SCAN's lattice, with one mean-value k-point and smooth cutoffs centred on 480 eV (HSE06 and HISS) and 510 eV (DD-r²SCAN and r²SCAN). Each charge's start came from a search of many sites, shapes and spins in r²SCAN and HSE06, on an earlier build. HSE06 relaxed those starts. To find two states that a downhill path joins, one charge's structure is then given the other charge and relaxed. Each method relaxed both states at those spins, and followed each along the line through the minima, with closed shells kept unpolarised. Lower electronic states were searched for at both minima's structures, and not at the other points. The points take a looser SCF tolerance than the default, which moved a test's energy by under 0.2 meV. Where the carrier leaves its orbital on the defect, the difference of the two curves is extended as a straight line. Levels have Kumagai and Oba's correction (Phys. Rev. B 89, 195205), and count from that method's own band edges. The ions beyond the cell are added, as a second vibration that a point charge displaces, to the relaxation energies, Huang–Rhys factors, light, barriers and cross-sections. Cross-sections follow Alkauskas, Yan and Van de Walle (Phys. Rev. B 90, 075202), on each method's anharmonic curves. All take HSE06's electron–phonon coupling with the bands within 26 meV of the edge, uncorrected for the cell's charge, and a point charge's Sommerfeld factor at HSE06's harmonic mean mass. That analysis is by our own code. There is no spin–orbit coupling, dispersion term, vibrational entropy or narrowing of the gap by vibrations.", "lab_check": {"result": "This kind missed most of the marks that were set before it was compared with measurements. Only its levels passed. The figures are HSE06's, mostly for Si, Ge and GaN, and no gate oxide or silicon nitride was checked.", "levels": "Passed in HSE06 and DD-r²SCAN, and missed in the other two. 55 of 57 were found, and missed by 0.13 eV on average (10% of the gap), and by up to 0.67. DD-r²SCAN's missed by 0.13, HISS's by 0.18 and r²SCAN's by 0.28. Differences within a host missed by 0.14 eV, which is 90% of their mean size, though those over 0.2 eV had the right sign in 93% of pairs. The only three in oxides (Ga₂O₃ and ZnO) were all about 0.4 eV too shallow (34 to 71% of their depth). HSE06's gaps of GaN and AlN are 8% too narrow, and the other hybrids' 5 to 16% too wide. Oxides' gaps may be further off.", "relaxation_energies": "Missed. 20 were too large by 0.17 eV on average (53% of the measured mean), as an offset and not a factor, and the other hybrids' were larger still. In GaN about 0.07 eV of that comes from how the measured ones are defined. Changes within a host were good to 28%, and those over 0.1 eV had the right sign in 96% of pairs. Ten phonon energies were 37% too low, largely as they leave out the ions beyond the cell.", "light": "Missed. All 16 energies were too low, by 0.45 eV on average (17%; DD-r²SCAN's missed by 12% and HISS's by 11%) and by up to 1.3 in ZnO, though changes over 0.2 eV within a host all had the right sign. Ten widths in GaN were within 11% on average, but their order was unreliable.", "cross_sections": "Missed badly. 30 of 44 got a value. The 16 that release under three times their relaxation energy were off by a median factor of 10, and by up to 10⁵. The other 14 were off by a median factor of about 6,000, and by up to 10¹⁰ or more, nearly all too low, as were all 7 at attractive centres.", "barriers": "Missed. The cross-sections' own had a value for only 11, which missed by 0.02 eV on average, or as much as their size. Of the 16 classical barriers on the curves, 8 were under 0.1 eV, and the rest were 0.12 to 2.3 eV. So a high barrier or a small cross-section here doesn't show that the real capture is slow."}, "known_error": "A random sample, of 69 levels of 25 defects, was repeated in HSE06 in a cell about twice as large, at one k-point. In gaps over 2 eV the levels moved by 0.3% of the gap on average, the relaxation energies by 1.5% of their mean and the barriers by 5% of theirs. In narrower gaps those were 1.3%, 7% and 27%, the last mostly in a few cases. Cross-sections typically moved under twofold, but at worst by over 10⁵ (in Ge). By the later, fuller set of those repeats, about one in nine distances between the minima, and one in seven Huang–Rhys factors, moved by 10% or more. Searching 26 crossings in all coordinates changed their barriers by about 20% of their mean, and lowered 5 by over 0.1 eV. In a small cell, VASP's HSE06 repeated 172 sums of the two relaxation energies to 0.3% of their mean in the wider gaps, and to 0.5% in the narrower. In one more it ended in another electronic state, and was 55% higher. A barrier that rests on an extended curve is rough. Searching 61 defects again, with three times the random moves, found a lower state at 7 of their 183 stable charges (4%).", "definitions": "Q is the mass-weighted distance along the straight line from the higher charge's minimum (x = 0) to the lower's (x = 1). A charge's relaxation energy is its energy at the other's structure above its own minimum. Its phonon energy is from the cell's curvature along Q about that minimum, and its Huang–Rhys factor counts the phonons in its relaxation. A barrier on the curves is the least classical energy at which the two states meet, with the carrier at its band's edge. Tunnelling or a crossing off the line can make a real activation energy far lower, and a repulsive centre's field adds to it. Marcus's is (released − λ)²/4λ, for the mean relaxation energy λ, where the two are within twofold. A capture is inverted if it releases more than the final charge's relaxation energy. Light's energies are vertical ones, between the level and that band's edge. They're given where they lie in the gap and both charges keep the carrier on the defect, and don't show that it glows. A width is at half height, for a Gaussian. It takes one vibration along the line for all those in the cell, and so is narrower than they would give wherever soft and stiff ones both take part. A cross-section is for direct capture by many phonons alone, into one final structure, and is the coefficient over √(3kT/m), with the density-of-states mass. It leaves out capture through excited or hydrogen-like states, other vibrations, Auger capture and light, so a real one can be far larger. The carrier is taken to be in its band, though many oxides trap holes by themselves. A host's atom between the sites, with an empty site beside it, has sometimes just swung aside by about 1 Å, with its bonds whole. A small v is a vacancy.", "notes_with_values_in_HSE06_unless_they_name_another_method": ["Some of these results are doubtful; see the notes after them."], "band_gap_eV": {"HSE06": 5.59, "DD-r²SCAN": 6.65, "HISS": 6.62, "r²SCAN": 4.91}, "level_above_valence_band_eV": {"HSE06": 0.21, "DD-r²SCAN": 0.77, "HISS": 0.73, "r²SCAN": -0.35}, "distance_between_the_minima_u½Å": {"HSE06": 1.22, "DD-r²SCAN": 1.25, "HISS": 1.28, "r²SCAN": 1.03}, "longest_move_of_an_atom_Å": {"HSE06": 0.14, "DD-r²SCAN": 0.13, "HISS": 0.14, "r²SCAN": 0.12}, "part_of_each_relaxation_energy_from_ions_beyond_the_cell_eV": 0.2, "states": [{"charge": 2, "net_spin_μB": 2, "structure_in_HSE06": "One Si lies on a 4-fold site of Al, with 4 N at 1.76 to 1.78 Å. A 4-fold site of Al is empty, 3.18 Å from the Si.", "relaxation_is_a_rough_one_from_an_extended_curve_in": "r²SCAN", "relaxation_energy_eV": {"HSE06": 0.75, "DD-r²SCAN": 0.86, "HISS": 0.94, "r²SCAN": 0.52}, "phonon_energy_meV": {"HSE06": 56, "DD-r²SCAN": 59, "HISS": 61, "r²SCAN": 53}, "Huang_Rhys_factor": {"HSE06": 12.0, "DD-r²SCAN": 13.0, "HISS": 14.0, "r²SCAN": 7.9}}, {"charge": 1, "net_spin_μB": 3, "structure_in_HSE06": "One Si lies on a 4-fold site of Al, with 4 N at 1.70 to 1.79 Å. A 4-fold site of Al is empty, 3.10 Å from the Si.", "relaxation_energy_eV": {"HISS": 0.88, "r²SCAN": 0.49}, "phonon_energy_meV": {"HSE06": 55, "DD-r²SCAN": 60, "HISS": 63, "r²SCAN": 51}, "Huang_Rhys_factor": {"HSE06": 9.7, "DD-r²SCAN": 11.0, "HISS": 13.0, "r²SCAN": 7.5}}], "electron_capture": {"reaction": "Si_Al–v_Al(+2) + e⁻ → Si_Al–v_Al(+1)", "centre": "attractive", "energy_released_eV": {"HSE06": 5.38, "DD-r²SCAN": 5.87, "HISS": 5.88, "r²SCAN": 5.25}, "barrier_rests_on_an_extended_curve_in": "HSE06, DD-r²SCAN, HISS and r²SCAN", "barrier_on_the_curves_eV": {"HSE06": "over 2.5", "DD-r²SCAN": "over 2.5", "HISS": "over 2.5", "r²SCAN": "over 2.5"}, "Marcus's_barrier_eV": {"HSE06": "over 2.5", "DD-r²SCAN": "over 2.5", "HISS": "over 2.5", "r²SCAN": "over 2.5"}, "emitted_light_eV": {"HSE06": 4.74, "DD-r²SCAN": 5.11, "HISS": 5.0, "r²SCAN": 4.76}, "its_width_at_0_K_eV": {"r²SCAN": 0.43}, "doubts_on_the_cross_section": "In HSE06 the capture releases over three times its relaxation energy, where one vibration gives far too little, and other routes usually take over. The coupling was taken at a minimum beyond the stretch over which the curves follow one orbital, so it may be another orbital's. An attractive centre often captures much faster through its hydrogen-like states.", "direct_multiphonon_cross_section_at_300_K_cm²": {"HSE06": "under 1e-24", "DD-r²SCAN": "under 1e-24", "HISS": "under 1e-24", "r²SCAN": "under 1e-24"}, "in_HSE06": {"coupling_eV_per_u½Å": 0.0096, "coupling_taken_at": "Si_Al–v_Al(+2)", "Sommerfeld_factor_at_300_K": 22.0}}, "hole_capture": {"reaction": "Si_Al–v_Al(+1) + h⁺ → Si_Al–v_Al(+2)", "centre": "repulsive", "energy_released_eV": {"HSE06": 0.21, "DD-r²SCAN": 0.77, "HISS": 0.73, "r²SCAN": -0.35}, "barrier_on_the_curves_eV": {"HSE06": 0.09, "DD-r²SCAN": 0.0, "HISS": 0.01}, "Marcus's_barrier_eV": {"HSE06": 0.08, "DD-r²SCAN": 0.0, "HISS": 0.01, "r²SCAN": 0.36}, "absorbed_light_that_frees_the_carrier_eV": {"HSE06": 0.85, "DD-r²SCAN": 1.54, "HISS": 1.61, "r²SCAN": 0.15}, "doubts_on_the_cross_section": "The coupling was taken at a minimum beyond the stretch over which the curves follow one orbital, so it may be another orbital's.", "direct_multiphonon_cross_section_at_300_K_cm²": {"HSE06": 2e-19, "DD-r²SCAN": 4.9e-18, "HISS": 3.6e-18}, "its_range_among_the_hybrids_in_decades": 1.4, "in_HSE06": {"coupling_eV_per_u½Å": 0.035, "coupling_taken_at": "Si_Al–v_Al(+2)", "Sommerfeld_factor_at_300_K": 0.0011, "coefficient_at_300_K_cm³_per_s": 1.9e-12, "cross_section_cm²": {"150 K": 1.6e-20, "450 K": 7.8e-19}, "its_activation_energy_near_300_K_eV": 0.09}}, "agreement_between_methods": {"the_level_lies": {"in the gap's lower half": "HSE06, DD-r²SCAN and HISS", "outside the gap": "r²SCAN"}, "the_lower_barrier_on_the_curves_is": {"the hole's": "HSE06, DD-r²SCAN, HISS and r²SCAN"}, "the_electron's_capture_is": {"inverted": "HSE06, DD-r²SCAN, HISS and r²SCAN"}, "the_hole's_capture_is": {"not inverted": "HSE06, DD-r²SCAN, HISS and r²SCAN"}, "range_of_λ_among_the_hybrids_as_percent_of_its_mean": 26}, "atoms_in_HSE06": {"orbital_that_takes_the_carrier": "By Löwdin's projections at x = 0.5 and one k-point, which can make like atoms differ, it has 74% on N4 (mostly p) and 5% on N2 (mostly p), and 2% on the half of the atoms that is furthest from the defect.", "bonds_and_near_distances_that_change_most_Å_from_+2_to_+1": ["N4–N6 3.488 → 3.367", "N4–N5 3.533 → 3.431", "N4–N7 3.644 → 3.544", "Al1–N4 1.954 → 1.876", "N4–Si1 1.777 → 1.702", "Al2–N4 1.934 → 1.863", "N1–Si1 1.756 → 1.791", "N2–Si1 1.757 → 1.792", "N9–Al1 1.868 → 1.901"], "shortest_distances_between_a_vacancy's_neighbours_Å": ["N–N 3.49 → 3.37 (3.07 in the perfect crystal)", "N–N 3.47 → 3.47 (3.07 in the perfect crystal)", "N–N 3.53 → 3.43 (3.11 in the perfect crystal)", "N–N 3.49 → 3.48 (3.07 in the perfect crystal)", "N–N 3.53 → 3.53 (3.11 in the perfect crystal)", "N–N 3.64 → 3.54 (3.11 in the perfect crystal)"], "columns": "atom | place at x = 0, in Å from the defect's middle | move to x = 1, in Å | moments at x = 0 and 1, in μB | Bader charges likewise", "nearest_atoms": ["Si1 | -1.59 0.01 0.01 | 0.08 -0.05 -0.03 | -0.04 0.01 | 3.14 3.13", "N1 | -1.52 1.67 -0.57 | -0.01 0.00 0.00 | 0.00 0.00 | -2.46 -2.46", "N2 | -3.00 -0.85 -0.58 | -0.01 0.01 0.01 | -0.05 0.01 | -2.43 -2.46", "N3 | -1.52 -0.01 1.77 | -0.01 0.00 0.00 | 0.00 0.00 | -2.46 -2.46", "N4 | -0.28 -0.98 -0.65 | 0.10 0.06 0.06 | -0.70 0.10 | -1.74 -2.33", "N5 | 1.59 2.02 -0.69 | 0.00 0.00 0.00 | 0.74 0.73 | -1.74 -1.75", "N6 | 1.59 -0.01 2.13 | 0.01 0.00 0.00 | 0.71 0.70 | -1.76 -1.78", "N7 | 3.37 -1.04 -0.69 | 0.00 0.00 0.00 | 0.74 0.73 | -1.74 -1.75", "Al1 | 0.03 -0.91 -2.58 | 0.00 0.01 0.13 | -0.02 0.01 | 2.49 2.49", "Al2 | 0.03 -2.77 0.01 | -0.01 0.09 -0.03 | -0.02 0.01 | 2.49 2.49", "N8 | -1.52 -3.61 -0.61 | 0.00 -0.01 0.01 | -0.04 0.00 | -2.46 -2.48", "N9 | 0.04 -2.70 -3.09 | 0.00 0.01 0.01 | -0.01 0.00 | -2.47 -2.48"]}, "curves_in_HSE06": {"columns": "x | Q in u½Å | the cell's energy in eV above its own minimum, of Si_Al–v_Al(+2) | of Si_Al–v_Al(+1). Brackets mark a point that the curve leaves out, as one charge's electrons are changing their state there or before it, and a dash one that wasn't obtained.", "points": ["-2.22 | -2.72 | 2.584 | (3.719)", "-1.60 | -1.97 | 1.390 | (2.405)", "-1.04 | -1.27 | 0.594 | (1.483)", "-0.50 | -0.61 | 0.139 | (0.857)", "0.00 | 0.00 | 0.000 | (0.439)", "0.25 | 0.31 | 0.035 | 0.266", "0.50 | 0.61 | 0.141 | 0.126", "0.75 | 0.92 | 0.315 | 0.033", "1.00 | 1.22 | 0.553 | 0.000", "1.52 | 1.86 | (1.067) | 0.157", "2.01 | 2.46 | – | 0.611", "2.51 | 3.07 | – | 1.405", "3.04 | 3.72 | – | 2.603"]}, "host_crystal": {"primitive_cell_Å": ["3.1071 0.0000 0.0000", "-1.5536 2.6908 0.0000", "0.0000 0.0000 4.9789"], "supercell_matrix": [[-4, 0, 0], [1, -2, 2], [2, 5, 0]], "nearest_image_Å": 12.4, "means_over_directions_in_r²SCAN": {"optical_permittivity": 4.24, "static_permittivity": 8.23, "mean_longitudinal_optical_phonon_meV": 113}, "masses_of_one_band_and_valley_in_HSE06": {"electron": {"density_of_states": 0.3, "harmonic_mean": 0.3}, "hole": {"density_of_states": 1.6, "harmonic_mean": 0.64}}}, "notes_on_the_results": {"notes_with_values_in_HSE06_unless_they_name_another_method": ["This Si_Al–v_Al(+2) lies 0.03 eV above the lowest that was found at that charge, which has a net spin of 0 μB against this one's 2. The level between the two charges' lowest states is at 0.24 eV from the valence band's edge.", "Si_Al–v_Al(+2) has opposed moments, and may be a broken-symmetry stand-in for its true spin state.", "In the search for starts Si_Al–v_Al(+1) had another spin within 0.1 eV, so its spin is undecided.", "In the search for starts this pair at +2 lay above its separated parts at every Fermi level, so there it isn't bound, and would last only while they can't move.", "One carrier changes the net spin by only 1 μB, so no single capture joins the two charges' lowest states.", "In HSE06, DD-r²SCAN, HISS and r²SCAN Si_Al–v_Al(+1) changes its electronic state on the way to the conduction band, probably as its remaining hole hops to the carrier's atom. Its curve is extended from before that change.", "In r²SCAN the level lies outside the gap, so one of the two charges would give up its carrier to a band."]}, "run_times": ["HSE06 relaxation and search for lower electronic states in our DFT code, 3 runs (159 atoms): 20 to 30 s each on one H100.", "HSE06 in our DFT code: both charges' relaxations, the points of both curves, and the searches for lower electronic states (159 atoms): 145 s on one H100.", "HSE06 relaxation of the perfect supercell, and band edges in the primitive cell, in our DFT code (160 atoms): 16 s on one H200.", "HSE06 electron–phonon couplings with the band edges in our DFT code (159 atoms): 103 s on one H100.", "DD-r²SCAN in our DFT code: both charges' relaxations, the points of both curves, and the searches for lower electronic states (159 atoms): 181 s on one H100.", "DD-r²SCAN relaxation of the perfect supercell, and band edges in the primitive cell, in our DFT code (160 atoms): 17 s on one H200.", "HISS in our DFT code: both charges' relaxations, the points of both curves, and the searches for lower electronic states (159 atoms): 192 s on one H100.", "HISS relaxation of the perfect supercell, and band edges in the primitive cell, in our DFT code (160 atoms): 34 s on one H200.", "r²SCAN in our DFT code: both charges' relaxations, the points of both curves, and the searches for lower electronic states (159 atoms): 771 s on 32 vCPUs (AMD EPYC 9755).", "r²SCAN relaxation of the perfect supercell, and band edges in the primitive cell, in our DFT code (160 atoms): 12 s on one H200."]}